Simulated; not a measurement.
{"formula": "K3Gd(C2O4)3·3H2O", "space_group": "P-1", "property": "Bader charges", "method": {"name": "r²SCAN+rVV10, with Bader's analysis of the density", "program": "our DFT code", "known_error": "In our tests on over 100 crystals, our DFT code's and VASP's mean charges of an element differed by 0.01 e in the median, and by about 0.3 e at most, in perchlorates, where our DFT code's match a calculation with all the electrons."}, "notes": ["A Bader charge is not an oxidation state: in a salt it's usually smaller, and in an alloy it also counts how the atoms share the space.", "Our own script averages the atoms' charges, and gives any maximum of the density on a bond between two like atoms of a non-metal or metalloid to those atoms.", "The remaining notes are on the crystal's structure and ground state.", "The gap in r²SCAN+rVV10 is typically 20 to 30% too narrow, by our tests.", "r²SCAN+rVV10 can choose the wrong magnetic order, or give one to a crystal that really has none."], "caution": "The crystal's structure or ground state is in some doubt; see the notes after the results.", "structure": {"cell": {"a": 8.377, "b": 9.208, "c": 9.579, "alpha": 98.32, "beta": 90.16, "gamma": 96.03}, "sites": [["K", "2i", 0.0449, 0.3136, 0.3892], ["K", "2i", 0.2932, 0.139, 0.1115], ["K", "2i", 0.3443, 0.7888, 0.3012], ["Gd", "2i", 0.2317, 0.3561, 0.7771], ["H", "2i", 0.1377, 0.857, 0.9731], ["H", "2i", 0.2707, 0.1044, 0.5332], ["H", "2i", 0.2705, 0.7604, 0.9955], ["H", "2i", 0.3751, 0.2415, 0.4987], ["H", "2i", 0.377, 1.0121, 0.7943], ["H", "2i", 0.4265, 0.8846, 0.6869], ["C", "2i", 0.0342, 0.4588, 0.0566], ["C", "2i", 0.0343, 0.9227, 0.322], ["C", "2i", 0.0703, 0.0238, 0.7906], ["C", "2i", 0.3248, 0.6143, 0.6002], ["C", "2i", 0.4706, 0.5772, 0.0002], ["C", "2i", 0.4928, 0.5789, 0.6493], ["O", "2i", -0.0018, 0.7906, 0.3433], ["O", "2i", 0.0126, 0.5087, 0.8194], ["O", "2i", 0.0263, 0.9039, 0.8311], ["O", "2i", 0.1304, 0.3668, 0.0162], ["O", "2i", 0.146, 0.0111, 0.3791], ["O", "2i", 0.1954, 0.1088, 0.8326], ["O", "2i", 0.2128, 0.5094, 0.5967], ["O", "2i", 0.2127, 0.838, 0.0456], ["O", "2i", 0.3091, 0.7389, 0.5703], ["O", "2i", 0.3375, 0.1912, 0.5791], ["O", "2i", 0.3497, 0.5846, 0.9254], ["O", "2i", 0.3891, 0.327, 0.3536], ["O", "2i", 0.4521, 0.3151, 0.9246], ["O", "2i", 0.47, 0.9636, 0.7607], ["O", "2i", 0.4942, 0.4548, 0.6894]], "relaxed_in": "r²SCAN+rVV10", "starting_structure": "a calculated one from the Materials Project"}, "values": {"mean_charges_e": {"K": 0.89, "Gd": 2.27, "H": 0.62, "C": 1.74, "O": -1.28}, "mean_basin_volumes_Å3": {"K": 19.5, "Gd": 13.7, "H": 1.9, "C": 4.9, "O": 16.4}}, "ground_state": {"method": "r²SCAN+rVV10", "program": "our DFT code", "energy_above_hull_meV_per_atom": 50, "magnetic_order": "ferromagnetic", "kind_of_order_is_decided_in_this_method": false}, "notes_on_the_results": {"notes": ["The remaining notes are on the crystal's structure and ground state.", "The magnetic order is undecided, since the lowest states are too close to rank with confidence."]}, "run_times": {"this_property": ["Our DFT code, r²SCAN+rVV10 single point with Bader charges (62 atoms, 60 k-points, spin-polarised): 3.3 min on 16 vCPUs (AMD EPYC)."]}}